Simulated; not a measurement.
{"formula": "Fe6Pd12Zn", "space_group": "R-3", "property": "relaxed structure and formation energy", "method": {"name": "r²SCAN", "program": "dft", "known_error": "On magnetic metals in our tests, it missed measured formation enthalpies by 0.08 eV per atom and volumes by 2% on average. Its competing phases and elements may have used any of our builds. Put on one zero, their energies agreed within 0.13 meV per atom in nine of ten, but about one magnetic run in fifty ended in another state."}, "notes": ["A learned potential took the relaxation's first steps, and DFT finished it. No distortion of lower symmetry was looked for, except any that an order of spins or orbitals brings, so the crystal may be unstable against one.", "The hull is built from a list of measured and predicted phases of these elements, in the same method. Most of those were relaxed by a learned potential and then loosely by DFT, which in a few left the potential's cell as it was.", "In our tests the cohesive energies of 22 transition metals missed by 0.4 eV per atom on average, and a compound carries its elements' errors in proportion.", "The states at the Fermi level are averaged over about 0.1 eV.", "A label such as Pd1 counts that element's sites, in the structure's order.", "The formation energy is relative to ferromagnetic bcc Fe, fcc Pd (ferromagnetic in r²SCAN, unlike the real metal; the moments lower that metal by about 10 meV per Pd atom) and hcp Zn.", "Our list of phases has no other structure of this formula, so none was compared.", "r²SCAN puts the magnetic metals Cr, Fe and Co too low in energy beside many of their compounds, so one that has been made can seem unstable, most of all where that element is among its competing phases. In our tests, the formation energies of CoSb, Co₂P, Zr₂Co, HfCo₂, FeGe, FeSi and Cr₃Si lay about 0.1 to 0.2 eV per atom above measured ones, but those of Pt's alloys with Cr or Fe (CrPt₃, FePt, FePt₃ and Fe₃Pt) lay about as far below.", "r²SCAN can give a metal moments that are too large, or that the real one lacks, and can choose the wrong order."], "structure": {"cell": {"a": 11.836, "c": 6.658}, "sites": [["Fe", "18f", 0.0289, 0.2758, 0.3374], ["Pd", "18f", 0.0087, 0.1396, 0.6644], ["Pd", "18f", 0.0657, 0.5598, 0.6711], ["Zn", "3a", 0, 0, 0]], "relaxed_in": "r²SCAN", "before_relaxation": {"source": "a calculated one from the Alexandria database", "space_group": "R-3", "cell": {"a": 11.92, "c": 6.697}, "sites": [["Fe", "18f", 0.0302, 0.2774, 0.3349], ["Pd", "18f", 0.0099, 0.1403, 0.6638], ["Pd", "18f", 0.0657, 0.559, 0.672], ["Zn", "3a", 0, 0, 0]]}}, "values": {"formation_energy_eV_per_atom": -0.162, "energy_above_hull_meV_per_atom": 42, "cohesive_energy_eV_per_atom": 4.3, "band_gap_eV": 0.0, "states_at_fermi_level_per_eV_per_atom": 0.61, "unenhanced_sommerfeld_coefficient_mJ_per_K2_per_mol_of_atoms": 1.44, "density_g_per_cm3": 10.35, "volume_Å3_per_atom": 14.17, "magnetic_order": "ferromagnetic", "kind_of_order_is_decided_in_this_method": true, "net_moment_μB_per_formula_unit": 22.98, "dimensions_of_bonding": 3, "is_polar": false, "nearest_neighbours_Å": {"Fe–Pd": 2.63, "Pd–Zn": 2.75}, "neighbours": {"Fe": "9 Pd at 2.63 to 2.76 Å and 3 Fe (2 at 2.71 and 1 at 2.84 Å) [cuboctahedron]", "Pd1": "4 Fe at 2.63 to 2.76 Å, 7 Pd at 2.67 to 2.82 Å and 1 Zn at 2.75 Å [cuboctahedron]", "Pd2": "5 Fe at 2.63 to 2.74 Å, 6 Pd at 2.67 to 2.82 Å and 1 Zn at 2.76 Å [cuboctahedron]", "Zn": "12 Pd (6 at 2.75 and 6 at 2.76 Å) [cuboctahedron]"}, "shortest_distances_of_other_pairs_Å": {"Fe–Zn": 3.83}, "lowest_mixture_of_other_formulas": [{"formula": "FePd2", "space_group": "I4/mmm", "share_of_atoms": 0.789, "formation_energy_eV_per_atom": -0.161, "structure_is_from": "Alexandria"}, {"formula": "Pd5Zn3", "space_group": "Pbam", "share_of_atoms": 0.14, "formation_energy_eV_per_atom": -0.512, "structure_is_by_analogy": true}, {"formula": "Fe3Pd", "space_group": "P4/nmm", "share_of_atoms": 0.07, "formation_energy_eV_per_atom": -0.07, "structure_is_from": "our own calculations"}], "energy_above_that_mixture_meV_per_atom": 42}, "run_times": {"relaxation_and_ground_state": ["The learned potential PET-OMat, first guess at the structure, which DFT may not use (19 atoms): 10 s on 4 vCPUs (AMD EPYC).", "r²SCAN single point (19 atoms, 32 k-points, spin-polarised): 34 s on 4 vCPUs (Intel Xeon).", "r²SCAN single point, 18 runs: from 16 s (19 atoms, 200 k-points, light settings) to 3.7 min (38 atoms, 180 k-points, spin-polarised) on 16 vCPUs, summing to 24 min.", "r²SCAN relaxation, 5 runs (spin-polarised): from 46 s (19 atoms, 175 k-points, 5 steps) to 13 min (38 atoms, 180 k-points, 8 steps) on 16 vCPUs (Intel Xeon), summing to 26 min.", "r²SCAN single point with band energies (19 atoms, 392 k-points, bands at 154 k-points, spin-polarised): 2.2 min on 16 vCPUs (Intel Xeon).", "Together these used 14 vCPU-hours."]}}